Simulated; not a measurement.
{"series": "Ions by the loss of Et from LaEt2X, in the gas", "what_changes": "the ligand X", "about": "These values are gathered from the members' own records, and the series may have further members that aren't given here. A pair of members is compared in the methods that have both. The methods disagree on it if two put it in opposite orders, each by more than any stated margin, and it's otherwise too close to tell if one is within that margin. Signs are counted likewise. A percentage is null where the mean size is within the margin. Agreement between methods doesn't show that they're right.", "quantities": [{"quantity": "the threshold at 0 K of dissociative attachment, with the electron on what is lost, in eV", "methods_and_checks": ["A threshold is the least energy that an electron has to bring for the parts at rest, with no barrier or resonance calculated, and a negative one means that the step gives out energy. Single points in PySCF, in a triple-zeta basis with diffuse functions (quadruple zeta for CCSD(T)), on ωB97X-D3(BJ) structures, with a shared spin–orbit shift and, unless the value is vertical, zero-point energy. A member may never have been made. Each ion has the lowest form that any start reached. Other isomers weren't searched for, and may lie lower. Thresholds of attachment aren't checked against measurements."], "members": [{"member": "e⁻ + LaHEt2 → LaHEt + C2H5⁻ (X = H)", "note": "LaHEt2 has 2 further La–C contacts at a bonding distance (2.90 Å) and 2 further La–H contacts at a bonding distance (2.46 Å). LaHEt has 1 further La–C contact at a bonding distance (2.86 Å) and 1 further La–H contact at a bonding distance (2.51 Å).", "ωB97M-V": 3.0, "PBE0-D3(BJ)": 2.98, "r²SCAN-D4": 2.9, "B2GP-PLYP-D3(BJ)": 3.0, "CCSD(T)": 2.9}, {"member": "e⁻ + LaEt3 → LaEt2 + C2H5⁻ (X = Et)", "note": "LaEt3 has 3 further La–C contacts at a bonding distance (2.90 Å) and 3 further La–H contacts at a bonding distance (2.45 Å). LaEt2 has 2 further La–C contacts at a bonding distance (2.89 Å) and 2 further La–H contacts at a bonding distance (2.51 Å).", "ωB97M-V": 3.04, "PBE0-D3(BJ)": 2.99, "r²SCAN-D4": 2.92, "B2GP-PLYP-D3(BJ)": 3.02, "CCSD(T)": 2.91}, {"member": "e⁻ + LaEt2(NH2) → LaEt(NH2) + C2H5⁻ (X = NH2, amido)", "note": "LaEt2(NH2) has 2 further La–C contacts at a bonding distance (2.91 Å) and 2 further La–H contacts at a bonding distance (2.51 Å). LaEt(NH2) has 1 further La–C contact at a bonding distance (2.91 Å) and 1 further La–H contact at a bonding distance (2.50 Å).", "ωB97M-V": 2.9, "PBE0-D3(BJ)": 2.86, "r²SCAN-D4": 2.81, "B2GP-PLYP-D3(BJ)": 2.9, "CCSD(T)": 2.79}, {"member": "e⁻ + LaEt2(OH) → LaEt(OH) + C2H5⁻ (X = OH, hydroxo)", "note": "LaEt2(OH) has 2 further La–C contacts at a bonding distance (2.91, 2.92 Å) and 2 further La–H contacts at a bonding distance (2.51 Å). LaEt(OH) has 1 further La–C contact at a bonding distance (2.85 Å).", "ωB97M-V": 2.87, "PBE0-D3(BJ)": 2.82, "r²SCAN-D4": 2.72, "B2GP-PLYP-D3(BJ)": 2.85, "CCSD(T)": 2.74}], "agreement": {"margin": 0.05, "all methods": {"on_each_member's_sign": {"agree": 4, "disagree": 0}, "on_each_pair's_order": {"agree": 4, "disagree": 0, "too_close_to_tell": 2}}, "PBE0-D3(BJ) against ωB97M-V": {"on_each_member's_sign": {"agree": 4, "disagree": 0}, "on_each_pair's_order": {"agree": 4, "disagree": 0, "too_close_to_tell": 2}, "mean_difference": -0.04, "mean_absolute_difference_as_percent_of_the_mean_size": 1.4, "mean_absolute_difference_in_changes_between_members_as_percent_of_their_mean_size": 16.4}, "r²SCAN-D4 against ωB97M-V": {"on_each_member's_sign": {"agree": 4, "disagree": 0}, "on_each_pair's_order": {"agree": 4, "disagree": 0, "too_close_to_tell": 2}, "mean_difference": -0.115, "mean_absolute_difference_as_percent_of_the_mean_size": 3.9, "mean_absolute_difference_in_changes_between_members_as_percent_of_their_mean_size": 32.8}, "B2GP-PLYP-D3(BJ) against ωB97M-V": {"on_each_member's_sign": {"agree": 4, "disagree": 0}, "on_each_pair's_order": {"agree": 4, "disagree": 0, "too_close_to_tell": 2}, "mean_difference": -0.01, "mean_absolute_difference_as_percent_of_the_mean_size": 0.3, "mean_absolute_difference_in_changes_between_members_as_percent_of_their_mean_size": 13.1}, "CCSD(T) against ωB97M-V": {"on_each_member's_sign": {"agree": 4, "disagree": 0}, "on_each_pair's_order": {"agree": 4, "disagree": 0, "too_close_to_tell": 2}, "mean_difference": -0.117, "mean_absolute_difference_as_percent_of_the_mean_size": 4.0, "mean_absolute_difference_in_changes_between_members_as_percent_of_their_mean_size": 18.0}}}, {"quantity": "the threshold at 0 K of dissociative ionisation, in eV", "methods_and_checks": ["A threshold is the least energy that an electron has to bring for the parts at rest, with no barrier or resonance calculated, and a negative one means that the step gives out energy. Single points in PySCF, in a triple-zeta basis with diffuse functions (quadruple zeta for CCSD(T)), on ωB97X-D3(BJ) structures, with a shared spin–orbit shift and, unless the value is vertical, zero-point energy. A member may never have been made. Each ion has the lowest form that any start reached. Other isomers weren't searched for, and may lie lower. The check that follows covers only the members that are marked as within it. On 16 measured thresholds of dissociative ionisation (of halomethanes, three hydrides and three carbonyls), ωB97M-V is off by a mean of 0.25 eV (2.1%), which passes the limit of 3% that was set beforehand, as do its trends."], "members": [{"member": "e⁻ + LaHEt2 → LaHEt⁺ + C2H5 + 2 e⁻ (X = H)", "note": "LaHEt2 has 2 further La–C contacts at a bonding distance (2.90 Å) and 2 further La–H contacts at a bonding distance (2.46 Å).", "ωB97M-V": 7.76, "PBE0-D3(BJ)": 7.68, "r²SCAN-D4": 7.58, "B2GP-PLYP-D3(BJ)": 7.75, "CCSD(T)": 7.76}, {"member": "e⁻ + LaEt3 → LaEt2⁺ + C2H5 + 2 e⁻ (X = Et)", "note": "LaEt3 has 3 further La–C contacts at a bonding distance (2.90 Å) and 3 further La–H contacts at a bonding distance (2.45 Å).", "ωB97M-V": 7.35, "PBE0-D3(BJ)": 7.23, "r²SCAN-D4": 7.12, "B2GP-PLYP-D3(BJ)": 7.33, "CCSD(T)": 7.35}, {"member": "e⁻ + LaEt2(OH) → LaEt(OH)⁺ (rearranged) + C2H5 + 2 e⁻ (X = OH, hydroxo)", "note": "LaEt2(OH) has 2 further La–C contacts at a bonding distance (2.91, 2.92 Å) and 2 further La–H contacts at a bonding distance (2.51 Å). LaEt(OH)⁺ has 1 new La–H contact at a bonding distance (2.38 Å). So this value isn't comparable with an intact ion's.", "ωB97M-V": 7.32, "PBE0-D3(BJ)": 7.22, "r²SCAN-D4": 7.08, "B2GP-PLYP-D3(BJ)": 7.33, "CCSD(T)": 7.33}], "agreement": {"margin": 0.05, "all methods": {"on_each_member's_sign": {"agree": 3, "disagree": 0}, "on_each_pair's_order": {"agree": 2, "disagree": 0, "too_close_to_tell": 1}}, "PBE0-D3(BJ) against ωB97M-V": {"on_each_member's_sign": {"agree": 3, "disagree": 0}, "on_each_pair's_order": {"agree": 2, "disagree": 0, "too_close_to_tell": 1}, "mean_difference": -0.1, "mean_absolute_difference_as_percent_of_the_mean_size": 1.3, "mean_absolute_difference_in_changes_between_members_as_percent_of_their_mean_size": 9.1}, "r²SCAN-D4 against ωB97M-V": {"on_each_member's_sign": {"agree": 3, "disagree": 0}, "on_each_pair's_order": {"agree": 2, "disagree": 0, "too_close_to_tell": 1}, "mean_difference": -0.217, "mean_absolute_difference_as_percent_of_the_mean_size": 2.9, "mean_absolute_difference_in_changes_between_members_as_percent_of_their_mean_size": 13.6}, "B2GP-PLYP-D3(BJ) against ωB97M-V": {"on_each_member's_sign": {"agree": 3, "disagree": 0}, "on_each_pair's_order": {"agree": 2, "disagree": 0, "too_close_to_tell": 1}, "mean_difference": -0.00667, "mean_absolute_difference_as_percent_of_the_mean_size": 0.2, "mean_absolute_difference_in_changes_between_members_as_percent_of_their_mean_size": 6.8}, "CCSD(T) against ωB97M-V": {"on_each_member's_sign": {"agree": 3, "disagree": 0}, "on_each_pair's_order": {"agree": 2, "disagree": 0, "too_close_to_tell": 1}, "mean_difference": 0.00333, "mean_absolute_difference_as_percent_of_the_mean_size": 0.0, "mean_absolute_difference_in_changes_between_members_as_percent_of_their_mean_size": 2.3}}}, {"quantity": "the threshold at 0 K of dissociative attachment, with the electron on what remains, in eV", "methods_and_checks": ["A threshold is the least energy that an electron has to bring for the parts at rest, with no barrier or resonance calculated, and a negative one means that the step gives out energy. Single points in PySCF, in a triple-zeta basis with diffuse functions (quadruple zeta for CCSD(T)), on ωB97X-D3(BJ) structures, with a shared spin–orbit shift and, unless the value is vertical, zero-point energy. A member may never have been made. Each ion has the lowest form that any start reached. Other isomers weren't searched for, and may lie lower. Thresholds of attachment aren't checked against measurements."], "members": [{"member": "e⁻ + LaHEt2 → LaHEt⁻ (rearranged) + C2H5 (X = H)", "note": "LaHEt2 has 2 further La–C contacts at a bonding distance (2.90 Å) and 2 further La–H contacts at a bonding distance (2.46 Å). LaHEt⁻ has 1 stretched or broken La–H bond (3.71 Å). So this value isn't comparable with an intact ion's. In the reference determinant of CCSD(T), LaHEt⁻ is a mixture of spins (⟨S²⟩ is 0.40, against 0.00 for a pure singlet), which makes CCSD(T) less sure.", "ωB97M-V": 2.1, "PBE0-D3(BJ)": 1.99, "r²SCAN-D4": 1.98, "B2GP-PLYP-D3(BJ)": 1.97, "CCSD(T)": 1.85}, {"member": "e⁻ + LaEt3 → LaEt2⁻ (rearranged) + C2H5 (X = Et)", "note": "LaEt3 has 3 further La–C contacts at a bonding distance (2.90 Å) and 3 further La–H contacts at a bonding distance (2.45 Å). LaEt2⁻ has 1 stretched or broken La–H bond (3.63 Å). So this value isn't comparable with an intact ion's.", "ωB97M-V": 2.2, "PBE0-D3(BJ)": 2.1, "r²SCAN-D4": 1.95, "B2GP-PLYP-D3(BJ)": 2.08, "CCSD(T)": 1.9}, {"member": "e⁻ + LaEt2(OH) → LaEt(OH)⁻ + C2H5 (X = OH, hydroxo)", "note": "LaEt2(OH) has 2 further La–C contacts at a bonding distance (2.91, 2.92 Å) and 2 further La–H contacts at a bonding distance (2.51 Å).", "ωB97M-V": 2.05, "PBE0-D3(BJ)": 1.93, "r²SCAN-D4": 1.92, "B2GP-PLYP-D3(BJ)": 1.92, "CCSD(T)": 1.76}], "agreement": {"margin": 0.05, "all methods": {"on_each_member's_sign": {"agree": 3, "disagree": 0}, "on_each_pair's_order": {"agree": 0, "disagree": 0, "too_close_to_tell": 3}}, "PBE0-D3(BJ) against ωB97M-V": {"on_each_member's_sign": {"agree": 3, "disagree": 0}, "on_each_pair's_order": {"agree": 2, "disagree": 0, "too_close_to_tell": 1}, "mean_difference": -0.11, "mean_absolute_difference_as_percent_of_the_mean_size": 5.2, "mean_absolute_difference_in_changes_between_members_as_percent_of_their_mean_size": 13.3}, "r²SCAN-D4 against ωB97M-V": {"on_each_member's_sign": {"agree": 3, "disagree": 0}, "on_each_pair's_order": {"agree": 0, "disagree": 0, "too_close_to_tell": 3}, "mean_difference": -0.167, "mean_absolute_difference_as_percent_of_the_mean_size": 7.9, "mean_absolute_difference_in_changes_between_members_as_percent_of_their_mean_size": 86.7}, "B2GP-PLYP-D3(BJ) against ωB97M-V": {"on_each_member's_sign": {"agree": 3, "disagree": 0}, "on_each_pair's_order": {"agree": 2, "disagree": 0, "too_close_to_tell": 1}, "mean_difference": -0.127, "mean_absolute_difference_as_percent_of_the_mean_size": 6.0, "mean_absolute_difference_in_changes_between_members_as_percent_of_their_mean_size": 6.7}, "CCSD(T) against ωB97M-V": {"on_each_member's_sign": {"agree": 3, "disagree": 0}, "on_each_pair's_order": {"agree": 1, "disagree": 0, "too_close_to_tell": 2}, "mean_difference": -0.28, "mean_absolute_difference_as_percent_of_the_mean_size": 13.2, "mean_absolute_difference_in_changes_between_members_as_percent_of_their_mean_size": 33.3}}}]}